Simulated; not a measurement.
{"formula": "BaSrNi4Si2", "space_group": "P-6m2", "property": "electric field gradients and quadrupole couplings", "method": {"name": "r²SCAN", "program": "our DFT code", "known_error": "In our tests on 74 crystals, 83 quadrupole couplings of various elements lay typically 10% from the measured ones, and within 25% four times in five, though small ones can be far off."}, "notes": ["The gradients are for atoms at rest. Vzz is the tensor's principal value of largest size. A coupling is the size of eQVzz/h, for the isotope's tabulated quadrupole moment Q (Stone, IAEA, INDC(NDS)-0833, 2021). A site's number counts its element's sites in the structure's order."], "caution": "Some of these results are doubtful; see the notes after them.", "structure": {"cell": {"a": 4.022, "c": 10.852}, "sites": [["Ba", "1a", 0, 0, 0], ["Sr", "1d", "1/3", "2/3", 0.5], ["Ni", "2g", 0, 0, 0.2888], ["Ni", "2h", "1/3", "2/3", 0.2263], ["Si", "2i", "2/3", "1/3", 0.2589]], "relaxed_in": "r²SCAN", "starting_structure": "a calculated one from the Open Quantum Materials Database"}, "values": {"sites": {"Ba": {"Vzz_1e21_V_per_m2": -25.6, "asymmetry": 0.0, "Vzz_axis": "along c (towards a neighbouring Ni)", "isotope": "137Ba", "quadrupole_coupling_size_MHz": 146, "highest_NQR_line_MHz": 73.1}, "Sr": {"Vzz_1e21_V_per_m2": -10.2, "asymmetry": 0.0, "isotope": "87Sr", "quadrupole_coupling_size_MHz": 75.1, "highest_NQR_line_MHz": 12.5}, "Ni1": {"Vzz_1e21_V_per_m2": 4.44, "asymmetry": 0.0, "isotope": "61Ni", "quadrupole_coupling_size_MHz": 17.4, "highest_NQR_line_MHz": 8.7}, "Ni2": {"Vzz_1e21_V_per_m2": 4.79, "asymmetry": 0.0, "isotope": "61Ni", "quadrupole_coupling_size_MHz": 18.8, "highest_NQR_line_MHz": 9.38}, "Si": {"Vzz_1e21_V_per_m2": 5.2, "asymmetry": 0.0}}}, "ground_state": {"method": "r²SCAN", "program": "our DFT code", "energy_above_hull_meV_per_atom": 23, "magnetic_order": "none"}, "notes_on_the_results": {"notes": ["The gradient at Ni1 and Ni2 is less sure than the known error says. In our repeats of gradients over 0.3 × 10²¹ V/m² that passed our other checks, our DFT code's and VASP's sizes differed by over a quarter at 17 of 48 sites of Ni and 12 of 44 of Ir, against 4% of all others.", "At Sr, Ni1, Ni2 and Si, a coarser mesh of k-points may change the gradient by up to a quarter, or by 0.04 × 10²¹ V/m² where it is small."]}, "run_times": {"this_property": ["Our DFT code, r²SCAN single point with electric field gradients (8 atoms, 3,200 k-points): 23 s on 16 vCPUs (AMD EPYC).", "Our DFT code, r²SCAN single point with electric field gradients (8 atoms, 1,536 k-points): 40 s on 4 vCPUs (AMD EPYC).", "Together these used 8.8 vCPU-minutes."]}}